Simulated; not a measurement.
{"material": "amorphous SiO₂/largely crystalline HfO₂ with an oxide layer of 75% B and 25% Nb", "family": "dipole layers between amorphous silica and largely crystalline hafnia", "design": {"dopant": "Nb", "codopant": "B", "share": 75}, "added_cations_1e14_per_cm2": {"B": 5.44, "Nb": 1.81}, "method": "Learned potentials made this structure. NEP89 quenched the two films, and PET-MAD relaxed them, and then, with every mass set to 25 u, melted the middle of the stack at 5000 K, held it at 3200 K for 4.5 ps, cooled it to 1400 K in 9 ps and then to 100 K, and relaxed it. r²SCAN at 500 eV (PAW, Γ point, dipole correction) then relaxed it for up to 12 steps, towards 0.12 eV/Å. Atoms tagged 0 stayed where the potentials put them, and those tagged 2 moved as one body. The undoped stacks' and crystalline oxides' values were calculated beforehand in the DFT code, with the same PAW files. A threshold shift is the vacuum step of a blank, which is the same stack with a layer of HfO₂, less this stack's.", "check_against_measurements": "This method missed its check: for six elements, differences between mean shifts were 0.32 V off, where 0.25 was allowed and predicting no change gives 0.44. That supports a large change's direction, and not its size. The other quantities are unchecked. No measured shift was compared for B. No measured shift was compared for Nb.", "limits": "There is no silicon channel, gate metal or fixed charge, and the layer was put at the interface by hand. The potentials have no explicit long-range electrostatics. PET-MAD's energies favour large dipoles more than r²SCAN's do, so it probably exaggerates differences between layers. The slab's free faces can set its gap. The melt's height is fixed by an assumed volume for each oxide, which the added thickness mostly repeats.", "note": "This is one small glass. Its step scatters from glass to glass by 0.6 to 1.2 V, depending on the layer, so only the mean of many is a prediction. A state's shares are as the DFT code divides it among the atoms, and another division would give other shares.", "zero_of_the_shifts": "The blank only adds HfO₂ to HfO₂, which should shift nothing, yet its vacuum step lies 0.26 ± 0.05 V from that of the stack with no layer, for an unknown cause. So the zero of these shifts is unsure by about that much, and those from the blank were mostly more negative than the measured ones. This layer's mean shift is negative from the blank and positive from the stack with no layer, so the calculation doesn't show which way it moves a threshold.", "threshold_shift_of_all_cells_V": {"mean": -0.099, "standard_error": 0.079, "cells": 126, "mean_from_the_stack_with_no_layer": 0.168}, "r2SCAN": {"vacuum_step_hafnia_less_silica_eV": -0.695, "slab_gap_eV": 3.377, "highest_filled_state_shares": {"O": 0.95, "Si": 0.0, "Hf": 0.05, "B": 0.0, "Nb": 0.0}, "lowest_empty_state_shares": {"O": 0.28, "Si": 0.0, "Hf": 0.05, "B": 0.0, "Nb": 0.66}, "threshold_shift_V": -0.303, "largest_force_left_eV_per_angstrom": 0.093, "dopants": {"B": {"effective_coordination_number": 2.96, "oxygen_bond_angstrom": 1.373, "share_of_its_oxygens_on_Si": 0.12, "share_of_its_oxygens_on_Hf": 0.76}, "Nb": {"effective_coordination_number": 4.37, "oxygen_bond_angstrom": 1.899, "share_of_its_oxygens_on_Si": 0.0, "share_of_its_oxygens_on_Hf": 0.75}}, "Si_O_Si_bridges": 45, "oxygens_on_one_Si": 6, "O_O_bonds": 0}, "structure_from_the_learned_potentials": {"cell_angstrom": [10.5, 10.5, 29.0], "elements": "O O Si Si Si Si O Si O O O Si O O O O O O O O Si Si Si Si O O O O O O O Si O O O O O O Si O Si O O O Si Si Si Si O O Si Si Si O O O Si O O O O O O Si Si Si O O O O O O Hf O O O Hf O Hf O O Hf Hf O Hf O O O O Hf O Hf Hf O O O O O O O O O O O O O O O O Hf O O Hf Hf O Hf O O O O Hf Hf Hf O Hf Hf Hf Hf O O O O O O Hf O O O O Hf Hf O O Hf B O O Nb O B O O O Nb O B O O B B B O O O O O", "tags": "0100001111100111010100100100001000100110110110111110111110110001001100001121112222212221222111221122212121111112122221121212122112112221121121211111111111111111111111", "positions_angstrom": [[1.488, 1.186, 6.955], [3.494, 1.449, 9.823], [5.208, 3.607, 6.299], [2.001, 6.512, 8.52], [0.108, 1.765, 7.65], [2.524, 10.424, 6.729], [9.847, 2.935, 11.287], [7.017, 8.32, 12.167], [3.109, 3.234, 11.58], [2.853, 9.784, 17.521], [6.289, 6.89, 12.23], [10.142, 4.735, 7.95], [2.964, 9.984, 8.248], [9.654, 8.212, 10.162], [4.678, 9.671, 10.292], [5.821, 9.362, 12.712], [0.076, 7.246, 5.156], [8.066, 0.508, 18.197], [6.92, 10.474, 6.168], [3.702, 0.581, 12.274], [5.449, 0.636, 6.502], [6.545, 5.991, 6.441], [3.819, 4.688, 11.398], [3.738, 6.014, 6.164], [5.057, 3.62, 7.916], [6.44, 3.662, 10.001], [7.717, 6.801, 5.685], [5.443, 2.107, 5.822], [2.614, 6.814, 5.332], [1.752, 9.341, 5.798], [2.24, 7.219, 9.943], [5.653, 4.68, 8.979], [9.348, 0.839, 7.14], [1.266, 7.563, 7.524], [8.64, 7.952, 12.577], [9.539, 5.99, 7.129], [3.376, 6.123, 7.749], [3.365, 8.428, 12.128], [9.251, 4.413, 10.894], [9.103, 8.836, 6.271], [4.429, 9.648, 11.91], [9.313, 0.316, 10.488], [10.342, 3.314, 7.169], [1.301, 1.221, 11.484], [6.53, 3.663, 11.614], [9.23, 7.217, 6.085], [2.887, 1.632, 11.315], [7.851, 0.599, 16.571], [4.387, 5.141, 9.935], [9.169, 4.461, 9.262], [10.412, 1.529, 10.68], [4.172, 0.146, 9.127], [2.338, 7.322, 11.565], [7.907, 4.459, 11.837], [9.946, 5.802, 11.357], [0.867, 7.715, 12.155], [9.861, 7.421, 11.593], [7.96, 9.428, 8.365], [0.408, 1.834, 9.194], [7.284, 9.06, 10.749], [6.523, 4.466, 5.873], [3.907, 4.44, 5.736], [3.986, 0.092, 5.982], [8.583, 9.432, 9.894], [1.427, 7.761, 5.907], [8.323, 10.082, 6.938], [4.308, 5.821, 14.763], [2.874, 5.835, 12.016], [5.176, 6.732, 5.974], [1.083, 5.178, 8.56], [6.45, 5.825, 8.092], [5.37, 0.556, 8.121], [7.718, 1.751, 19.787], [5.997, 0.177, 20.049], [7.571, 4.253, 22.022], [0.826, 9.094, 15.623], [6.061, 5.839, 13.919], [9.58, 2.698, 19.542], [7.572, 8.034, 23.401], [0.576, 6.787, 21.82], [4.071, 4.259, 22.032], [5.822, 5.37, 22.305], [4.069, 8.037, 23.407], [4.656, 3.835, 16.617], [5.822, 0.126, 22.314], [0.571, 4.258, 22.031], [9.321, 1.488, 23.794], [2.67, 8.27, 19.745], [2.32, 1.493, 23.801], [4.071, 2.789, 23.425], [5.821, 1.49, 23.791], [0.125, 4.345, 18.877], [7.544, 5.514, 19.184], [9.428, 5.465, 20.132], [2.321, 9.185, 23.838], [2.321, 3.938, 23.844], [9.427, 3.082, 15.243], [8.028, 5.589, 14.916], [9.318, 3.933, 23.843], [0.574, 9.512, 22.021], [4.064, 1.54, 21.838], [0.292, 8.68, 18.252], [2.32, 6.743, 23.785], [5.022, 8.412, 18.996], [7.57, 1.535, 21.836], [7.013, 3.449, 19.288], [2.856, 1.339, 15.641], [5.742, 5.705, 20.132], [1.485, 6.451, 15.806], [4.79, 1.782, 16.523], [2.259, 0.28, 20.19], [4.059, 6.788, 21.821], [0.931, 7.415, 19.814], [0.573, 8.035, 23.406], [5.823, 9.181, 23.833], [2.321, 0.131, 22.319], [7.571, 9.508, 22.015], [4.128, 5.792, 17.725], [7.189, 9.653, 16.419], [4.069, 9.512, 22.021], [6.804, 9.239, 18.377], [0.571, 2.788, 23.426], [0.483, 1.18, 19.761], [9.322, 6.738, 23.773], [2.88, 5.05, 15.896], [9.321, 5.369, 22.305], [2.321, 5.375, 22.31], [4.05, 6.704, 19.648], [5.196, 0.223, 17.649], [5.824, 3.935, 23.844], [1.62, 2.958, 19.52], [0.551, 6.267, 18.184], [5.819, 6.741, 23.772], [0.573, 1.54, 21.839], [7.571, 2.786, 23.422], [2.21, 5.755, 20.111], [9.328, 0.229, 20.291], [9.32, 9.178, 23.831], [6.829, 7.508, 14.85], [7.858, 3.947, 16.098], [9.323, 0.125, 22.314], [8.988, 4.576, 17.654], [7.57, 6.782, 21.817], [3.971, 10.192, 19.251], [6.004, 2.549, 13.836], [9.18, 0.742, 15.637], [0.742, 1.555, 14.953], [1.56, 0.03, 16.553], [6.355, 2.308, 12.485], [9.903, 1.848, 15.255], [7.641, 7.486, 18.676], [9.019, 7.455, 15.978], [7.004, 2.031, 16.465], [0.232, 7.571, 16.683], [1.93, 3.91, 17.489], [2.428, 2.958, 18.384], [5.25, 4.555, 12.233], [6.47, 5.18, 17.303], [7.962, 6.942, 15.262], [1.962, 2.254, 15.047], [5.134, 4.946, 17.285], [5.253, 1.715, 14.55], [0.576, 1.021, 17.723], [6.496, 3.752, 14.384], [2.251, 3.508, 14.754], [3.432, 2.068, 18.194]]}, "structure_after_r2SCAN": {"cell_angstrom": [10.5, 10.5, 29.0], "elements": "O O Si Si Si Si O Si O O O Si O O O O O O O O Si Si Si Si O O O O O O O Si O O O O O O Si O Si O O O Si Si Si Si O O Si Si Si O O O Si O O O O O O Si Si Si O O O O O O Hf O O O Hf O Hf O O Hf Hf O Hf O O O O Hf O Hf Hf O O O O O O O O O O O O O O O O Hf O O Hf Hf O Hf O O O O Hf Hf Hf O Hf Hf Hf Hf O O O O O O Hf O O O O Hf Hf O O Hf B O O Nb O B O O O Nb O B O O B B B O O O O O", "tags": "0100001111100111010100100100001000100110110110111110111110110001001100001121112222212221222111221122212121111112122221121212122112112221121121211111111111111111111111", "positions_angstrom": [[1.488, 1.186, 6.955], [3.504, 1.446, 9.832], [5.208, 3.607, 6.299], [2.001, 6.512, 8.52], [0.108, 1.765, 7.65], [2.524, 10.424, 6.729], [9.871, 2.953, 11.278], [7.083, 8.321, 12.149], [3.147, 3.227, 11.598], [3.495, 9.654, 17.514], [6.413, 6.868, 12.194], [10.142, 4.735, 7.95], [2.964, 9.984, 8.248], [9.706, 8.23, 10.126], [4.707, 9.679, 10.288], [5.87, 9.335, 12.705], [0.076, 7.246, 5.156], [8.619, 0.424, 18.103], [6.92, 10.474, 6.168], [3.746, 0.576, 12.283], [5.449, 0.636, 6.502], [6.545, 5.991, 6.441], [3.894, 4.664, 11.444], [3.738, 6.014, 6.164], [5.057, 3.62, 7.916], [6.489, 3.642, 9.944], [7.717, 6.801, 5.685], [5.443, 2.107, 5.822], [2.614, 6.814, 5.332], [1.752, 9.341, 5.798], [2.274, 7.187, 9.95], [5.653, 4.68, 8.979], [9.348, 0.839, 7.14], [1.266, 7.563, 7.524], [8.718, 7.989, 12.535], [9.539, 5.99, 7.129], [3.376, 6.123, 7.749], [3.421, 8.419, 12.112], [9.29, 4.436, 10.883], [9.103, 8.836, 6.271], [4.477, 9.642, 11.907], [9.342, 0.325, 10.49], [10.342, 3.314, 7.169], [1.329, 1.233, 11.482], [6.598, 3.609, 11.546], [9.23, 7.217, 6.085], [2.919, 1.628, 11.332], [8.357, 0.482, 16.485], [4.424, 5.13, 9.968], [9.173, 4.469, 9.257], [10.439, 1.54, 10.682], [4.172, 0.146, 9.127], [2.4, 7.3, 11.572], [7.925, 4.502, 11.797], [9.991, 5.82, 11.333], [0.926, 7.706, 12.139], [9.927, 7.444, 11.559], [7.96, 9.428, 8.365], [0.415, 1.839, 9.191], [7.324, 9.073, 10.738], [6.523, 4.466, 5.873], [3.907, 4.44, 5.736], [3.986, 0.092, 5.982], [8.62, 9.443, 9.882], [1.427, 7.761, 5.907], [8.323, 10.082, 6.938], [4.782, 5.688, 14.72], [2.951, 5.823, 12.048], [5.176, 6.732, 5.974], [1.083, 5.178, 8.56], [6.45, 5.825, 8.092], [5.37, 0.556, 8.121], [8.283, 1.666, 19.702], [6.6, 0.108, 20.013], [8.167, 4.22, 21.944], [1.467, 8.834, 15.448], [6.497, 5.712, 13.829], [10.136, 2.64, 19.462], [8.168, 8.001, 23.323], [1.172, 6.754, 21.742], [4.667, 4.225, 21.954], [6.418, 5.336, 22.227], [4.666, 8.003, 23.329], [5.194, 3.724, 16.557], [6.418, 0.092, 22.236], [1.167, 4.224, 21.953], [9.917, 1.455, 23.716], [3.255, 8.218, 19.691], [2.916, 1.459, 23.723], [4.667, 2.755, 23.347], [6.418, 1.457, 23.714], [0.654, 4.281, 18.787], [8.101, 5.416, 19.075], [9.987, 5.394, 20.042], [2.918, 9.152, 23.76], [2.917, 3.904, 23.766], [9.976, 2.901, 15.201], [8.505, 5.457, 14.791], [9.914, 3.9, 23.765], [1.17, 9.478, 21.944], [4.66, 1.506, 21.76], [1.044, 8.681, 17.945], [2.916, 6.709, 23.707], [5.616, 8.331, 18.981], [8.166, 1.502, 21.758], [7.571, 3.354, 19.187], [3.361, 1.086, 15.729], [6.327, 5.636, 20.05], [1.896, 6.153, 15.65], [5.269, 1.66, 16.503], [2.832, 0.224, 20.127], [4.655, 6.754, 21.743], [1.529, 7.373, 19.718], [1.169, 8.002, 23.328], [6.419, 9.148, 23.755], [2.917, 0.098, 22.241], [8.167, 9.474, 21.937], [4.685, 5.701, 17.66], [7.684, 9.537, 16.352], [4.666, 9.479, 21.944], [7.368, 9.147, 18.313], [1.167, 2.755, 23.348], [1.071, 1.149, 19.69], [9.918, 6.705, 23.695], [3.386, 4.84, 15.814], [9.917, 5.335, 22.227], [2.917, 5.342, 22.232], [4.643, 6.632, 19.567], [5.772, 0.163, 17.652], [6.42, 3.901, 23.766], [2.175, 2.933, 19.494], [1.035, 6.255, 18.102], [6.416, 6.708, 23.694], [1.169, 1.507, 21.761], [8.167, 2.753, 23.344], [2.768, 5.733, 20.006], [9.928, 0.164, 20.204], [9.916, 9.145, 23.753], [7.245, 7.348, 14.809], [8.392, 3.816, 15.986], [9.919, 0.092, 22.236], [9.539, 4.478, 17.53], [8.166, 6.748, 21.74], [4.559, 10.112, 19.248], [6.366, 2.44, 13.77], [9.698, 0.564, 15.572], [1.279, 1.318, 14.941], [2.04, -0.3, 16.648], [6.564, 2.23, 12.374], [10.456, 1.657, 15.22], [8.221, 7.391, 18.563], [9.5, 7.347, 15.823], [7.524, 1.91, 16.344], [0.756, 7.38, 16.472], [2.48, 3.852, 17.459], [2.989, 2.914, 18.369], [5.344, 4.465, 12.231], [7.014, 5.073, 17.207], [8.42, 6.809, 15.167], [2.509, 1.974, 15.083], [5.672, 4.848, 17.201], [5.668, 1.59, 14.508], [1.137, 0.936, 17.672], [6.93, 3.619, 14.286], [2.827, 3.23, 14.764], [3.995, 2.037, 18.188]]}, "run_times": ["melt and quench of 2 cells with the learned potential PET-MAD, 64 runs (166 atoms): 2,622 to 7,358 s each on 4 vCPUs (AMD EPYC, Intel Xeon).", "r²SCAN relaxation, 128 runs (166 atoms): 108 to 1,376 s each on 16 vCPUs (AMD EPYC, Intel Xeon).", "HSE06 single point, 4 runs (166 atoms): 600 to 848 s each on 16 vCPUs (AMD EPYC, Intel Xeon)."]}